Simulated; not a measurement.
{"formula": "LaPd3", "space_group": "Pm-3m", "property": "relaxed structure and ground state", "method": {"name": "rev-vdW-DF2", "program": "VASP 6.6.1", "in_general": "The crystal is relaxed with density functional theory in VASP, a plane-wave PAW code, using rev-vdW-DF2, a nonlocal van der Waals functional, with spin. DFT starts from a learned potential's guess (PET-MAD or PET-OMat) where that lies near the starting structure, and from the starting structure too where the guess goes far. A few collinear magnetic orders are tried wherever a moment survives, and the relaxation keeps the starting symmetry unless such an order lowers it. All this is at 0 K, for perfectly ordered crystals, without zero-point energy, spin–orbit coupling or a Hubbard U. VASP gives the energies, forces and stresses, and our own optimiser moves the atoms and the cell, with the stress corrected for the finite cutoff."}, "values": {"volume_Å3_per_atom": 18.45, "density_g_per_cm3": 10.31, "formation_energy_eV_per_atom": -0.823, "band_gap_eV": 0.0, "magnetic_order": "none"}, "structure": {"cell": {"a": 4.194}, "sites": [["La", "1a", 0, 0, 0], ["Pd", "3c", 0, 0.5, 0.5]], "relaxed_in": "rev-vdW-DF2", "starting_structure": "a measured one from the Crystallography Open Database", "before_relaxation": {"space_group": "Pm-3m", "cell": {"a": 4.228}, "sites": [["La", "1a", 0, 0, 0], ["Pd", "3c", 0, 0.5, 0.5]]}}, "measured": ["Measured at an unlisted temperature: a = 4.228 Å (Croft and Levine, Journal of Applied Physics 53, 2122, 1982; COD 1523422). The relaxed volume is 2.4% smaller."], "notes_on_the_results": {"notes": ["Relaxed LaPd₃: space group Pm-3m, 4 atoms in the primitive cell, 18.45 Å³ per atom, 10.31 g/cm³", "Neighbours: La has 12 Pd at 2.97 Å [cuboctahedron]. Pd has 4 La at 2.97 Å and 8 Pd at 2.97 Å [cuboctahedron].", "Formation energy: −0.823 eV per atom, from double hcp La (space group P6_3/mmc) and fcc Pd (space group Fm-3m, ferromagnetic in rev-vdW-DF2, unlike the real metal).", "Magnetism: no moments. No lower state came from starting with parallel spins.", "Band gap (rev-vdW-DF2): none, so it is a metal. The density of states at the Fermi level, averaged over about 0.1 eV, is 0.24 per eV per atom."]}, "run_times": {"this_calculation": ["VASP, rev-vdW-DF2 single point, 3 runs (4 atoms, light settings): from 22 s (54 k-points, spin-polarised) to 42 s (500 k-points) on 16 vCPUs, summing to 1.7 min.", "The learned potential PET-OMat, finite-difference Hessian to precondition DFT's relaxation, 2 runs (4 atoms): 7 to 9 s each on 4 vCPUs (AMD EPYC).", "VASP, rev-vdW-DF2 relaxation, 2 runs (4 atoms, 3 steps): 67 s (256 k-points) and 2.5 min (1,458 k-points) on 16 vCPUs.", "VASP, rev-vdW-DF2 single point with band energies (4 atoms, 686 k-points, bands at 78 k-points): 73 s on 16 vCPUs (Intel Xeon).", "Together these used 1.8 vCPU-hours."]}}